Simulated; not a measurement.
{"formula": "CuMn2CrO6", "space_group": "P1", "property": "orbital make-up of the electronic states", "method": {"name": "r²SCAN+U (U = 3 eV on Cu, 1.7 eV on Mn and 1 eV on Cr), with Löwdin's projections of the states", "program": "our DFT code", "known_error": "In our tests on eleven compounds of Cr to Ni, VASP's U, which acts on other orbitals than our DFT code's, gave the d states 1 to 9 points more of the valence edge, in one made the lowest empty state another band's, and moved the d states' centre up by up to 0.4 eV and the anion's p down by up to 0.6 in the five where those were compared, while another choice of orbitals often changes a share by 10 to 60% of itself."}, "notes": ["Our DFT code projects the states on free atoms' orbitals, made orthogonal by Löwdin's method, and our own script averages over energy, so counts and shares are approximate.", "A shell's centre is the mean energy of the middle 80% of its filled states, over all its element's atoms, and its marks are the means around their 10% and 90% points. Its count includes its share of the bonds, so a formally empty shell has one too.", "What a shell has below the lowest energy that is counted, as in the 2s bands of N, O and F, is left out, so its count can be short.", "Energies are from the valence-band top, and states are counted down to −12 eV. A shell may have gaps between its marks, so its centre is a mean and needn't be a level. Weight in a distant band can pull a mark far out, and the centre too.", "The U lowers the filled states of the shell that it acts on and raises the empty ones, so these figures depend on its size.", "The shares of the highest filled and the lowest empty state are means over any states that are degenerate with them. Those within 0.3 eV can differ, since a flatter band nearby can outweigh that state.", "The rest of the states lies in shells that aren't named, such as most elements' outer s, or in no orbital, as between the atoms. Most metals' empty p shells aren't projected on, so their neighbours' counts and shares take in part of that weight.", "The remaining notes are on the crystal's structure and ground state.", "In our tests on ten oxides and oxychlorides of divalent Cu, the gap in r²SCAN with a U missed measured ones by 0.4 eV on average, and was from 1.0 too narrow to 0.4 too wide.", "r²SCAN+U can choose the wrong magnetic order, or give one to a crystal that really has none.", "Where Cu is beyond divalent, the gap and the moments can be false: r²SCAN with a U gave both to LaCuO₃, whose films are paramagnetic metals (Wang et al., arXiv:2504.07369, 2025).", "With a U, an order of the d orbitals can distort a crystal far more than it really does."], "caution": "The crystal's structure or ground state is in some doubt; see the notes after the results.", "values": {"filled_shells": {"Cu 3d": {"electrons_per_atom": 9.2, "centre_eV": -4.03, "lower_mark_eV": -6.4, "upper_mark_eV": -2.0}, "Mn 3d": {"electrons_per_atom": 4.8, "centre_eV": -4.65, "lower_mark_eV": -6.9, "upper_mark_eV": -2.0}, "Cr 3d": {"electrons_per_atom": 4.1, "centre_eV": -2.75, "lower_mark_eV": -6.3, "upper_mark_eV": -0.5}, "O 2p": {"electrons_per_atom": 5.0, "centre_eV": -4.16, "lower_mark_eV": -6.7, "upper_mark_eV": -1.7}}, "shares_within_0.3_eV_of_the_valence_band_top_percent": {"O 2p": 47, "Cr 3d": 28, "Mn 3d": 16, "Cu 3d": 5, "the rest": 4}, "shares_within_0.3_eV_of_the_conduction_band_bottom_percent": {"Mn 3d": 46, "O 2p": 33, "Cr 3d": 8, "Cu 3d": 6, "the rest": 8}, "shares_of_the_highest_filled_state_percent": {"O 2p": 50, "Cr 3d": 28, "Mn 3d": 16, "Cu 3d": 2, "the rest": 3}, "shares_of_the_lowest_empty_state_percent": {"Mn 3d": 34, "O 2p": 30, "Cr 3d": 18, "Cu 3d": 10, "the rest": 8}, "other_spins_edge_below_the_valence_band_top_eV": 1.3, "other_spins_edge_above_the_conduction_band_bottom_eV": 1.91, "top_and_bottom_have_opposite_spins": false}, "structure": {"cell": {"a": 4.876, "b": 4.998, "c": 5.24, "alpha": 63.91, "beta": 89.06, "gamma": 62.37}, "sites": [["Cu", "1a", 0, 0, 0], ["Mn", "1a", 0.2843, 0.4409, 0.8706], ["Mn", "1a", 0.799, 0.4126, 0.3994], ["Cr", "1a", 0.4884, 0.0284, 0.4666], ["O", "1a", 0.0861, 0.2361, 0.182], ["O", "1a", 0.1865, 0.2367, 0.6734], ["O", "1a", 0.4379, 0.484, 0.1913], ["O", "1a", 0.5574, 0.5635, 0.6528], ["O", "1a", 0.7082, 0.873, 0.1991], ["O", "1a", 0.8758, 0.9474, 0.6646]], "relaxed_in": "r²SCAN+U (U = 3 eV on Cu, 1.7 eV on Mn and 1 eV on Cr)", "starting_structure": "a calculated one from the Alexandria database"}, "ground_state": {"method": "r²SCAN+U", "program": "our DFT code", "energy_above_hull_meV_per_atom": 34, "magnetic_order": "ferrimagnetic"}, "notes_on_the_results": {"notes": ["The remaining notes are on the crystal's structure and ground state.", "The crystal's relaxation began in space group R3 with 10 atoms in the primitive cell, and didn't keep that symmetry.", "The electrons with a U may settle in several states, and this is the lowest that a search found in this cell."]}, "run_times": {"this_property": ["Our DFT code, r²SCAN+U single point with density of states (10 atoms, 392 k-points, 2,184-point k-mesh for the density of states, spin-polarised): 3.0 min on 16 vCPUs (AMD EPYC)."]}}